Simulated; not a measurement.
{"formula": "La2Pa2O7", "space_group": "Fd-3m", "property": "band gap", "method": {"name": "HSE06, without phonons or spin–orbit coupling, but for the values that name the coupling", "program": "dft", "known_error": "In our three tests on gaps that end in an empty f level, HSE06 without spin–orbit coupling lay 0 to 1.1 eV above the measured optical gap."}, "notes": ["The change that spin–orbit coupling makes to the gap is from HSE06 made self-consistent with it.", "The remaining notes are on the crystal's structure and ground state.", "Few compounds of Pa have been made, so a missing competing phase is likelier than usual.", "The ground state's two gaps alone don't show whether spin–orbit coupling has inverted the bands."], "structure": {"origin_choice": 2, "cell": {"a": 11.115}, "sites": [["La", "16c", 0, 0, 0], ["Pa", "16d", 0.5, 0.5, 0.5], ["O", "8a", 0.125, 0.125, 0.125], ["O", "48f", 0.4001, 0.125, 0.125]], "relaxed_in": "r²SCAN", "starting_structure": "a calculated one from the Alexandria database"}, "values": {"band_gap_eV": 1.04, "gap_type": "direct", "valence_top_at": "Γ", "conduction_bottom_at": "Γ", "least_direct_gap_eV": 1.04, "band_gap_with_spin_orbit_eV": 0.81, "least_direct_gap_with_spin_orbit_eV": 0.81}, "ground_state": {"method": "r²SCAN", "program": "dft", "energy_above_hull_meV_per_atom": 0, "band_gap_eV": 0.43, "band_gap_with_spin_orbit_eV": 0.24, "magnetic_order": "none"}, "run_times": {"this_property": ["HSE06 single point (22 atoms, 4×4×4 k-mesh): 91 s on 16 vCPUs (Intel Xeon).", "HSE06 single point with band energies (22 atoms, 3×3×3 k-mesh, bands at 3 k-points): 52 s on 16 vCPUs (AMD EPYC).", "HSE06+SOC single point (22 atoms, 3×3×3 k-mesh): 7.1 min on 16 vCPUs (Intel Xeon).", "HSE06+SOC single point with band energies (22 atoms, 3×3×3 k-mesh, bands at 2 k-points): 4.3 min on 32 vCPUs (AMD EPYC).", "Together these used 4.8 vCPU-hours."]}}